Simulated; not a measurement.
{"material": "amorphous Al₀.₉Ba₀.₁O₁.₄₅ on GaSb", "family": "amorphous insulators on silicon, germanium and other cubic channels", "design": {"channel": "GaSb", "host": "Al", "guest": "Ba", "share": 0.1, "nitrogen": 0}, "what": "one cell of amorphous Al₀.₉Ba₀.₁O₁.₄₅", "formula": "Al44Ba5O71", "method": "Quenched from the melt with the learned potential PET-MAD, which also gave the vibrations, and relaxed with its cell in r²SCAN (our DFT code). The gap with vibrations is from one snapshot, so its difference from the gap at rest is noisy. A gap is at Γ. It passes over one filled level for every 20 anions, and up to as many empty ones that are spread over fewer than ten atoms. Our DFT code is version 0.2.0, and VASP is version 6.6.1, in our patched build r10. PET-MAD gives forces in two ways, as the gradient of its energy and by a quicker direct prediction, which needn't agree with it. This cell was quenched with the gradient, and the glasses in the method's own check against measurements with the direct forces. The optical permittivity is from r²SCAN in VASP.", "check_against_measurements": {"summary": "This method failed its check, against internal photoemission from one group on 12 channels and photoemission from seven groups on silicon. Between channels, a change in the insulator's conduction edge over the channel's valence edge was 0.68 eV off (root mean square), where 0.5 was allowed and predicting no change gives 0.70. A change of insulator was 0.69 eV off for electrons, against 0.64, and 0.87 for holes, against 0.92. Without silica, both were about twice as far off as predicting no change. Against internal photoemission, the conduction edges of insulators other than silica lay 0.5 eV too low on silicon, on average, and 0.5 eV too high on germanium. Barriers for holes were 0.7 eV too high on average, and Al₂O₃'s and HfO₂'s on silicon 0.9 to 2.3 eV too high. Nine of the alloy channels weren't compared, SiGe among them. The channel's gap, which the barrier for electrons subtracts, is unchecked, as are the density, the permittivity and the bonds.", "properties": {}}, "caveats": ["By our own rule, a cell is partly crystallised if its cations' strongest Bragg peak is over half a perfect crystal's. Glassy ones have 0.15 to 0.4 of it, and some lie between.", "The hybrid's gaps of these glasses can miss those of real films by about 2 eV either way. Silica's is 9.9 eV against a measured 8.9 (Afanas'ev and Stesmans, 2000)."], "quench_ps": 14.7, "partly_crystallised": false, "density_g_cm3": 2.913, "optical_permittivity_zz": 2.505, "gap_ev": {"r2scan": 4.145, "hse06": 5.2, "dielectric_dependent_pbe0": 7.394, "dielectric_dependent_pbe0_with_vibrations": 7.203}, "cations": {"Al": {"anions_around": 4.136, "median_bond_angstrom": 1.774}, "Ba": {"anions_around": 5.8, "median_bond_angstrom": 2.769}}, "largest_force_left_ev_angstrom": 0.049, "structure_from_learned_potential": {"lattice_angstrom": [[11.977, 0.0, 0.0], [0.0, 11.977, 0.0], [0.0, 0.0, 11.977]], "sites_fractional": [["Ba", 0.1121, 0.6167, 0.3867], ["Al", 0.8817, 0.2229, 0.8496], ["Al", 0.1717, 0.9234, 0.1518], ["Al", 0.9115, 0.8644, 0.3911], ["Al", 0.5351, 0.3657, 0.6291], ["O", 0.6383, 0.4522, 0.708], ["O", 0.7795, 0.3244, 0.1142], ["O", 0.8155, 0.0967, 0.8421], ["O", 0.2916, 0.2338, 0.4401], ["Al", 0.3824, 0.9922, 0.1703], ["O", 0.9093, 0.8273, 0.1075], ["Al", 0.855, 0.1977, 0.1202], ["O", 0.5404, 0.3067, 0.88], ["O", 0.8264, 0.0543, 0.0847], ["Al", 0.7785, 0.2652, 0.5275], ["Al", 0.6622, 0.6038, 0.7079], ["O", 0.7354, 0.8864, 0.9245], ["Al", 0.2353, 0.6751, 0.1229], ["O", 0.0675, 0.2067, 0.3996], ["Al", 0.3954, 0.6614, 0.929], ["O", 0.6235, 0.099, 0.9538], ["O", 0.9249, 0.5137, 0.0161], ["O", 0.4597, 0.2372, 0.6252], ["O", 0.8061, 0.2829, 0.6725], ["O", 0.2699, 0.9953, 0.0715], ["O", 0.4654, 0.7721, 0.8691], ["Al", 0.2015, 0.5756, 0.7505], ["O", 0.6744, 0.6652, 0.8471], ["Al", 0.787, 0.0967, 0.3415], ["O", 0.2683, 0.6701, 0.2625], ["O", 0.4884, 0.9288, 0.1018], ["O", 0.3406, 0.837, 0.6742], ["Al", 0.775, 0.4067, 0.7443], ["O", 0.0246, 0.8133, 0.3131], ["O", 0.818, 0.7573, 0.4173], ["O", 0.286, 0.056, 0.5959], ["O", 0.8827, 0.1869, 0.264], ["O", 0.1383, 0.7878, 0.1073], ["Al", 0.4214, 0.5493, 0.625], ["Al", 0.4916, 0.7869, 0.1144], ["O", 0.3681, 0.7522, 0.4572], ["O", 0.3135, 0.0212, 0.8257], ["Al", 0.3506, 0.2371, 0.3057], ["Al", 0.2102, 0.4736, 0.9471], ["Al", 0.9685, 0.4329, 0.5195], ["Ba", 0.6217, 0.67, 0.382], ["Al", 0.0362, 0.8392, 0.6184], ["Al", 0.8381, 0.6945, 0.5446], ["Al", 0.817, 0.4225, 0.0069], ["O", 0.416, 0.1107, 0.2506], ["O", 0.4901, 0.5458, 0.9272], ["O", 0.1815, 0.4355, 0.7982], ["O", 0.071, 0.6315, 0.7597], ["Al", 0.0364, 0.486, 0.1161], ["O", 0.4252, 0.438, 0.721], ["O", 0.6661, 0.1189, 0.2691], ["Al", 0.6531, 0.3911, 0.157], ["Al", 0.9136, 0.9622, 0.1657], ["O", 0.774, 0.1303, 0.4811], ["O", 0.2845, 0.607, 0.629], ["O", 0.2851, 0.2936, 0.1934], ["O", 0.9283, 0.5731, 0.5313], ["Al", 0.1028, 0.3389, 0.7222], ["Al", 0.0719, 0.2545, 0.9587], ["O", 0.5997, 0.7274, 0.0351], ["Al", 0.3253, 0.1945, 0.5883], ["Al", 0.958, 0.5818, 0.6848], ["O", 0.5623, 0.2764, 0.1235], ["O", 0.6839, 0.4919, 0.0453], ["O", 0.7058, 0.6553, 0.5809], ["O", 0.3332, 0.3891, 0.963], ["Ba", 0.9047, 0.735, 0.9112], ["O", 0.6437, 0.3301, 0.5167], ["Al", 0.2807, 0.7497, 0.5708], ["O", 0.9233, 0.7424, 0.6564], ["Al", 0.4724, 0.7945, 0.7235], ["Al", 0.0089, 0.7516, 0.1816], ["O", 0.0549, 0.0016, 0.1791], ["Ba", 0.6234, 0.0875, 0.7227], ["Ba", 0.1424, 0.004, 0.4229], ["O", 0.2775, 0.6016, 0.8724], ["O", 0.8818, 0.3414, 0.4467], ["Al", 0.3528, 0.7743, 0.3153], ["O", 0.851, 0.9674, 0.3039], ["Al", 0.5632, 0.3874, 0.4067], ["Al", 0.6193, 0.5988, 0.9704], ["O", 0.9998, 0.4266, 0.6629], ["Al", 0.2544, 0.9639, 0.708], ["O", 0.9688, 0.9175, 0.5133], ["Al", 0.4469, 0.4144, 0.8675], ["O", 0.1001, 0.419, 0.4604], ["O", 0.9372, 0.2219, 0.9998], ["O", 0.1917, 0.2727, 0.6215], ["O", 0.3992, 0.1686, 0.0121], ["Al", 0.9711, 0.2899, 0.3243], ["O", 0.2887, 0.9056, 0.2592], ["O", 0.4862, 0.7618, 0.2574], ["Al", 0.2961, 0.0769, 0.9526], ["O", 0.0146, 0.6108, 0.1981], ["O", 0.8061, 0.3516, 0.8772], ["O", 0.1967, 0.1854, 0.9765], ["O", 0.1753, 0.5583, 0.0639], ["Al", 0.1581, 0.2887, 0.4746], ["O", 0.367, 0.7118, 0.0626], ["O", 0.6282, 0.4507, 0.2897], ["Al", 0.2962, 0.2749, 0.0519], ["O", 0.0055, 0.3832, 0.2208], ["O", 0.4875, 0.2836, 0.3388], ["Al", 0.5472, 0.1838, 0.242], ["O", 0.591, 0.8751, 0.7442], ["O", 0.0273, 0.2518, 0.8143], ["O", 0.1109, 0.3813, 0.0118], ["Al", 0.6189, 0.8099, 0.8827], ["O", 0.826, 0.5455, 0.7423], ["Al", 0.7503, 0.0274, 0.9569], ["Al", 0.5396, 0.2095, 0.987], ["O", 0.1162, 0.9187, 0.7091], ["O", 0.5094, 0.6563, 0.6739], ["O", 0.1433, 0.7724, 0.5396], ["O", 0.4863, 0.4698, 0.5135]]}, "structure_after_r2scan": {"lattice_angstrom": [[12.038, 0.01, 0.099], [0.01, 11.978, -0.1], [0.099, -0.1, 11.898]], "sites_fractional": [["Ba", 0.1111, 0.6151, 0.3855], ["Al", 0.8843, 0.2222, 0.8506], ["Al", 0.1712, 0.9239, 0.1514], ["Al", 0.9124, 0.8665, 0.3935], ["Al", 0.5335, 0.3647, 0.6294], ["O", 0.6376, 0.4517, 0.7081], ["O", 0.7789, 0.3251, 0.1153], ["O", 0.8189, 0.096, 0.8412], ["O", 0.2923, 0.2316, 0.4392], ["Al", 0.3816, 0.9907, 0.1704], ["O", 0.9095, 0.8262, 0.1097], ["Al", 0.8534, 0.1978, 0.1207], ["O", 0.541, 0.308, 0.8785], ["O", 0.826, 0.0538, 0.0837], ["Al", 0.7778, 0.2676, 0.5259], ["Al", 0.6598, 0.6024, 0.7058], ["O", 0.7342, 0.8862, 0.9229], ["Al", 0.2363, 0.6764, 0.1225], ["O", 0.069, 0.2068, 0.3974], ["Al", 0.3955, 0.6626, 0.9273], ["O", 0.6248, 0.0997, 0.9504], ["O", 0.9255, 0.5124, 0.0176], ["O", 0.4591, 0.2363, 0.624], ["O", 0.8035, 0.2833, 0.6708], ["O", 0.271, 0.9954, 0.0723], ["O", 0.4653, 0.7738, 0.8689], ["Al", 0.1996, 0.5765, 0.7526], ["O", 0.6718, 0.6652, 0.8447], ["Al", 0.7866, 0.0972, 0.3413], ["O", 0.2675, 0.6709, 0.2623], ["O", 0.4888, 0.9281, 0.1014], ["O", 0.3396, 0.8367, 0.6755], ["Al", 0.7731, 0.4062, 0.7463], ["O", 0.0272, 0.8169, 0.3145], ["O", 0.8206, 0.7587, 0.4199], ["O", 0.2855, 0.0548, 0.5938], ["O", 0.8825, 0.1873, 0.2641], ["O", 0.1392, 0.7875, 0.107], ["Al", 0.4201, 0.5488, 0.626], ["Al", 0.4922, 0.7868, 0.1151], ["O", 0.366, 0.7523, 0.4581], ["O", 0.3122, 0.0213, 0.8254], ["Al", 0.3525, 0.238, 0.3042], ["Al", 0.2101, 0.4737, 0.9477], ["Al", 0.9705, 0.4321, 0.5203], ["Ba", 0.6252, 0.6715, 0.3801], ["Al", 0.0345, 0.84, 0.6214], ["Al", 0.8394, 0.6939, 0.5461], ["Al", 0.8178, 0.4221, 0.0083], ["O", 0.4169, 0.1109, 0.248], ["O", 0.4893, 0.5468, 0.9272], ["O", 0.1809, 0.4366, 0.7988], ["O", 0.0687, 0.6308, 0.7629], ["Al", 0.0356, 0.4866, 0.1172], ["O", 0.4246, 0.4387, 0.7221], ["O", 0.6665, 0.1185, 0.2702], ["Al", 0.6512, 0.3912, 0.155], ["Al", 0.9132, 0.9631, 0.1645], ["O", 0.7735, 0.1305, 0.4825], ["O", 0.2837, 0.6065, 0.6303], ["O", 0.2864, 0.2958, 0.1947], ["O", 0.9297, 0.5724, 0.5327], ["Al", 0.1027, 0.3396, 0.7227], ["Al", 0.0726, 0.2539, 0.96], ["O", 0.6002, 0.7271, 0.0349], ["Al", 0.3259, 0.1932, 0.5872], ["Al", 0.9573, 0.5811, 0.687], ["O", 0.5635, 0.2745, 0.1216], ["O", 0.6835, 0.4914, 0.043], ["O", 0.7072, 0.6523, 0.5795], ["O", 0.3323, 0.3898, 0.9627], ["Ba", 0.8988, 0.7294, 0.9135], ["O", 0.6434, 0.3307, 0.5141], ["Al", 0.2784, 0.7485, 0.5727], ["O", 0.9224, 0.7426, 0.6594], ["Al", 0.4717, 0.7959, 0.7228], ["Al", 0.0096, 0.753, 0.1825], ["O", 0.0536, 0.0022, 0.1753], ["Ba", 0.6382, 0.083, 0.7115], ["Ba", 0.1416, 0.0051, 0.4271], ["O", 0.2771, 0.6031, 0.8731], ["O", 0.8837, 0.3413, 0.4468], ["Al", 0.3518, 0.7743, 0.3164], ["O", 0.8523, 0.9681, 0.3055], ["Al", 0.5629, 0.388, 0.406], ["Al", 0.6186, 0.598, 0.9689], ["O", 0.0006, 0.4261, 0.664], ["Al", 0.254, 0.9647, 0.7074], ["O", 0.9681, 0.9185, 0.5174], ["Al", 0.4472, 0.4146, 0.8678], ["O", 0.1027, 0.4187, 0.4611], ["O", 0.9378, 0.2218, 0.0009], ["O", 0.1914, 0.2714, 0.621], ["O", 0.3988, 0.1709, 0.009], ["Al", 0.9729, 0.289, 0.3234], ["O", 0.2876, 0.9052, 0.2594], ["O", 0.4853, 0.7622, 0.2583], ["Al", 0.2963, 0.0774, 0.9538], ["O", 0.011, 0.6125, 0.1999], ["O", 0.8075, 0.3504, 0.8777], ["O", 0.1965, 0.1852, 0.9789], ["O", 0.1748, 0.559, 0.066], ["Al", 0.1595, 0.2881, 0.4735], ["O", 0.3678, 0.7129, 0.0629], ["O", 0.6268, 0.4519, 0.289], ["Al", 0.2951, 0.2767, 0.0518], ["O", 0.0062, 0.3845, 0.2222], ["O", 0.4883, 0.2835, 0.3377], ["Al", 0.5485, 0.1822, 0.2399], ["O", 0.5917, 0.8741, 0.7412], ["O", 0.029, 0.2514, 0.8149], ["O", 0.1116, 0.3813, 0.013], ["Al", 0.618, 0.8103, 0.881], ["O", 0.8255, 0.5441, 0.7446], ["Al", 0.7501, 0.0275, 0.9549], ["Al", 0.5392, 0.2096, 0.983], ["O", 0.116, 0.9214, 0.7092], ["O", 0.5084, 0.6559, 0.6732], ["O", 0.1414, 0.7695, 0.5423], ["O", 0.4847, 0.4681, 0.5139]]}, "run_times": ["r²SCAN and HSE06 on the channel's crystal in our DFT code (8 atoms): 64 s on 16 vCPUs (AMD EPYC).", "melt and quench of the insulator on the channel with PET-MAD, 10 runs (279 atoms): 726 to 1,341 s each on 16 vCPUs (AMD EPYC, Intel Xeon).", "r²SCAN relaxation of the stack in our DFT code, 10 runs (279 atoms): 305 to 734 s each on 16 vCPUs (AMD EPYC, Intel Xeon).", "melt, quench and vibrations of the glass with PET-MAD, on its energy's gradient, 6 runs (120 atoms): 2,258 to 3,999 s each on 4 vCPUs (AMD EPYC, Intel Xeon).", "r²SCAN relaxation of the glass in our DFT code, 6 runs (120 atoms): 71 to 182 s each on 16 vCPUs (AMD EPYC, Intel Xeon).", "levels of the glass in our DFT code, once with HSE06 and twice with dielectric-dependent PBE0, 6 runs (120 atoms): 143 to 210 s each on 16 vCPUs (AMD EPYC)."]}